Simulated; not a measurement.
{"formula": "Ga2Te3", "space_group": "Cc", "property": "point defect", "of": {"defect": "Sn on Ga's site", "site": ["Ga", "4a", 0.0283, 0.2497, 0.5032]}, "method": {"name": "HSE06 supercell at one k-point, with the atoms held where r²SCAN+rVV10 left them after a search in PBEsol, and corrected for its size", "program": "VASP 6.6.1, with our DFT code for the band gap and the permittivities, and pydefect 0.10.1 for the correction", "known_error": "Twenty donors' levels were 0.13 eV from measured ones on average, but the eight deeper than 0.1 eV were 0.3 off and the worst 1.2."}, "notes": ["Charges from +1 to −1 were calculated, in a supercell of 50 atoms whose images lie 11.7 Å apart. There, at one mean-value k-point, away from Γ, VASP relaxed twelve defect structures with PBEsol, and then, with r²SCAN+rVV10, the best at each charge that the defect held. A relaxation stops, often at its first step in the second functional, once it is predicted to gain under 4 meV more in the first or 8 meV in the second, and that gain is counted. One that runs out of steps may have up to 50 meV left. The size correction (after Kumagai and Oba) uses a static permittivity of 12.0 to 15.3 by axis. Of two sites it is on the one that is lowest at a charge of +1, by 0.13 eV in PBEsol. Its other charges were started only there, and on another site its levels may differ.", "Only the nearest neighbours are listed, so longer bonds may be left out.", "The remaining notes are on the crystal's structure and ground state.", "Without spin–orbit coupling, a narrow gap in r²SCAN+rVV10 of a compound of Sb, Te, Hg or Tl can be too wide as well as too narrow.", "With spin–orbit coupling a gap in r²SCAN+rVV10 is usually too narrow, so it needn't be nearer the real one than the gap without."], "structure": {"cell": {"a": 7.231, "b": 12.634, "c": 7.21, "beta": 108.83}, "sites": [["Ga", "4a", 0, 0.0866, 0], ["Ga", "4a", 0.0283, 0.2497, 0.5032], ["Te", "4a", 0.1275, 0.4176, 0.3581], ["Te", "4a", 0.1384, 0.2637, 0.8915], ["Te", "4a", 0.1697, 0.0772, 0.3873]], "relaxed_in": "r²SCAN+rVV10", "starting_structure": "a calculated one from the Materials Project"}, "values": {"host_band_gap_eV": 1.35, "stable_charges": [1, -1], "further_charges_may_be_stable": true, "transition_levels": [{"charges": "+1/-1", "above_valence_band_eV": 0.86, "below_conduction_band_eV": 0.48}]}, "ground_state": {"method": "r²SCAN+rVV10", "program": "our DFT code", "energy_above_hull_meV_per_atom": 0, "magnetic_order": "none"}, "notes_on_the_results": {"notes": ["VASP then ran HSE06 on three of the defect's structures and on the perfect cell, with the atoms held. Those are the states that were stable in r²SCAN or might become so, and the hybrid hasn't tested any other charge. The valence-band top is the perfect cell's highest level, moved by r²SCAN's step from its k-point to the true top, and the gap of 1.3 eV is HSE06's by our DFT code. These values leave out spin–orbit coupling, which narrows the ground state's gap by 0.16 eV.", "As the Fermi level rises through the gap, the defect's charge goes from +1 to −1. (+1/−1) lies 0.86 eV above the valence-band top and 0.48 eV below the conduction-band bottom. It takes more than one electron at once, but there the charge 0 lies 0.00 eV higher, so near that a negative U isn't shown.", "Counting from the valence-band top, the study from r²SCAN+rVV10's energies, in the same gap, has (+1/0) at 0.76 eV; (0/−1) at 0.82 eV.", "At a charge of +1, it has 4 Te at 2.74 to 2.84 Å, where Ga had 4 Te at 2.57 to 2.68 Å. At a charge of −1, it has 4 Te at 2.87 to 3.04 Å, where Ga had 4 Te at 2.57 to 2.68 Å, and lies 0.6 Å off the site."]}, "run_times": {"this_property": ["Our DFT code, r²SCAN single point, 2 runs (10 atoms): 14 s (36 k-points) and 27 s (5×5×5 k-mesh) on 4 vCPUs (AMD EPYC).", "Our DFT code, r²SCAN single point with band energies (10 atoms, 36 k-points, bands at 79 k-points): 18 s on 16 vCPUs (AMD EPYC).", "Our DFT code, r²SCAN single point with band energies, 3 runs (10 atoms): from 18 s (4×4×4 k-mesh, bands at 4 k-points) to 26 s (36 k-points, bands at 46 k-points) on 4 vCPUs (AMD EPYC), summing to 68 s.", "Our DFT code, HSE06 single point with band energies (10 atoms, 60 k-points, bands at 5 k-points): 5.0 min on 16 vCPUs (AMD EPYC).", "Our DFT code, r²SCAN DFPT Γ-point phonons, permittivity and Born charges with their ground state (10 atoms, 80 k-points, 6×6×6 k-mesh for the density and further k-points of its own for the field's response): 3.9 min on 16 vCPUs (AMD EPYC).", "pydefect, finite-size charge corrections, 13 runs: 2 to 3 s each on 4 vCPUs (AMD EPYC), summing to 35 s.", "Its runs, timed or not, include those on the perfect crystal, and the semilocal search for the defect's structures."]}}